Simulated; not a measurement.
{"formula": "RuIn3", "space_group": "P4_2/mnm", "property": "point defect", "of": {"defect": "interstitial H"}, "method": {"name": "HSE06 supercell at one k-point, with the atoms held where r²SCAN left them after a search in PBEsol, and corrected for its size", "program": "VASP 6.6.1, with our DFT code for the band gap and the permittivities, and pydefect 0.10.1 for the correction", "known_error": "This sort of defect wasn't checked systematically, but donors' levels deeper than 0.1 eV were 0.3 eV from measured ones on average, and anion vacancies' 0.5 eV."}, "notes": ["Charges from +1 to −1 were calculated, in a supercell of 48 atoms whose images lie 9.9 Å apart. There, at one mean-value k-point, away from Γ, VASP relaxed ten defect structures with PBEsol, and then, with r²SCAN, the best at each charge that the defect held. A relaxation stops, often at its first step in the second functional, once it is predicted to gain under 4 meV more in the first or 8 meV in the second, and that gain is counted. One that runs out of steps may have up to 50 meV left. The size correction (after Kumagai and Oba) uses a static permittivity of 35 to 39 by axis.", "This method can miss carriers that trap themselves on low-spin Co in its oxides, so it may miss one on Ru here, and a shallow level may in truth be deep.", "Only its likeliest places were calculated, so a lower one may have been missed. Only the nearest neighbours are listed, so longer bonds may be left out.", "A shallow level's depth isn't the hybrid's own, since the model takes its mass and permittivity from the study in r²SCAN.", "The remaining notes are on the crystal's structure and ground state.", "In an intermetallic compound, boride, carbide or silicide of a transition metal, the gap in r²SCAN can be too wide as well as too narrow."], "structure": {"cell": {"a": 7.023, "c": 7.298}, "sites": [["Ru", "4f", 0.1561, 0.1561, 0], ["In", "4c", 0, 0.5, 0], ["In", "8j", 0.3449, 0.3449, 0.2636]], "relaxed_in": "r²SCAN", "starting_structure": "a calculated one from the Materials Project"}, "values": {"host_band_gap_eV": 0.56, "stable_charges": [1, 0], "transition_levels": [{"charges": "+1/0", "above_valence_band_eV": 0.56, "below_conduction_band_eV": 0.0, "kind": "shallow donor"}]}, "ground_state": {"method": "r²SCAN", "program": "our DFT code", "energy_above_hull_meV_per_atom": 0, "magnetic_order": "none"}, "notes_on_the_results": {"notes": ["VASP then ran HSE06 on three of the defect's structures and on the perfect cell, with the atoms held. Those are the states that were stable in r²SCAN or might become so, and the hybrid hasn't tested any other charge. The valence-band top is the perfect cell's highest level, moved by r²SCAN's step from its k-point to the true top, and the gap of 0.6 eV is HSE06's by our DFT code.", "As the Fermi level rises through the gap, the defect's charge goes from +1 to 0. (+1/0) is shallow: no deeper state of its electron was found, and a hydrogen-like model with a calculated band mass of 0.74 free-electron masses binds it by under 0.01 eV. No negative state was found to be stable in the gap (though the crossing (+1/−1) lies only 0.17 eV inside the conduction band).", "Counting from the valence-band top, the study from r²SCAN's energies, in the same gap, has (+1/0) at 0.55 eV.", "At a charge of +1, it has 1 Ru at 1.67 Å."]}, "run_times": {"this_property": ["Our DFT code, r²SCAN single point (16 atoms, 36 k-points): 10 s on 4 vCPUs (AMD EPYC).", "Our DFT code, HSE06 single point with band energies (16 atoms, 54 k-points, bands at 7 k-points): 4.2 min on 16 vCPUs (AMD EPYC).", "Our DFT code, r²SCAN single point with band energies (16 atoms, 54 k-points, bands at 4 k-points): 9 s on 4 vCPUs (AMD EPYC).", "Our DFT code, r²SCAN DFPT Γ-point phonons, permittivity and Born charges with their ground state (16 atoms, 108 k-points, 108-point k-mesh for the density and further k-points of its own for the field's response): 2.0 min on 16 vCPUs (AMD EPYC).", "pydefect, finite-size charge corrections, 12 runs: 2 to 3 s each on 4 vCPUs, summing to 27 s.", "Its runs, timed or not, include those on the perfect crystal, and the semilocal search for the defect's structures."]}}